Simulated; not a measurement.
{"formula": "Hf2TaTe6", "space_group": "C2/m", "property": "orbital make-up of the electronic states", "method": {"name": "r²SCAN+rVV10, with Löwdin's projections of the states", "program": "our DFT code", "known_error": "In our tests on 61 crystals, our DFT code and VASP agreed within 0.05 eV on a centre and 1 point on a share nine times in ten, but another choice of orbitals often changes a share by 10 to 60% of itself, and typically moves a centre by 0.1 eV, or by 0.3 for an early metal's d and 0.7 for a metal's p."}, "notes": ["Our DFT code projects the states on free atoms' orbitals, made orthogonal by Löwdin's method, and our own script averages over energy, so counts and shares are approximate.", "A shell's centre is the mean energy of the middle 80% of its filled states, over all its element's atoms, and its marks are the means around their 10% and 90% points. Its count includes its share of the bonds, so a formally empty shell has one too.", "Energies are from the Fermi level, and states are counted down to −17 eV. A shell may have gaps between its marks, so its centre is a mean and needn't be a level. Weight in a distant band can pull a mark far out, and the centre too.", "Densities of states are of both spins, and are converged to about 5%, except beside narrow peaks and in dips. Those at the Fermi level are averaged over about 0.1 eV, so beside a steep edge they take in its tail.", "The rest of the states lies in shells that aren't named, such as most elements' outer s, or in no orbital, as between the atoms. Most metals' empty p shells aren't projected on, so their neighbours' counts and shares take in part of that weight.", "These states are calculated without spin–orbit coupling, which would split Hf 5d, Ta 5d and Te 5p."], "structure": {"cell": {"a": 17.841, "b": 3.862, "c": 8.313, "beta": 108.79}, "sites": [["Hf", "4i", 0.3346, 0, 0.6693], ["Ta", "2a", 0, 0, 0], ["Te", "4i", 0.1653, 0, 0.0761], ["Te", "4i", 0.1647, 0, 0.5855], ["Te", "4i", 0.4968, 0, 0.2446]], "relaxed_in": "r²SCAN+rVV10", "starting_structure": "a calculated one from the Alexandria database"}, "values": {"filled_shells": {"Hf 5d": {"electrons_per_atom": 2.9, "centre_eV": null, "lower_mark_eV": null, "upper_mark_eV": -1.1}, "Ta 5d": {"electrons_per_atom": 3.9, "centre_eV": -2.99, "lower_mark_eV": null, "upper_mark_eV": -0.5}, "Te 5s": {"electrons_per_atom": 1.8, "centre_eV": -11.45, "lower_mark_eV": -12.3, "upper_mark_eV": -7.9}, "Te 5p": {"electrons_per_atom": 4.3, "centre_eV": -3.05, "lower_mark_eV": -4.9, "upper_mark_eV": -1.4}}, "states_at_the_fermi_level_per_eV_per_atom": 0.38, "mean_states_per_eV_per_atom_in_ranges_from_the_fermi_level": {"−1.5 to 0 eV": 0.36, "−0.3 to 0 eV": 0.32, "0 to 0.3 eV": 0.52, "0 to 1.5 eV": 0.54}, "shares_at_the_fermi_level_percent": {"Ta 5d": 35, "Te 5p": 31, "Hf 5d": 29, "Te 5s": 1, "the rest": 4}, "states_at_the_fermi_level_per_eV_per_atom_of_its_element": {"Hf 5d": 0.5, "Ta 5d": 1.18, "Te 5s": 0.006, "Te 5p": 0.18}}, "ground_state": {"method": "r²SCAN+rVV10", "program": "our DFT code", "energy_above_hull_meV_per_atom": 45, "magnetic_order": "none"}, "notes_on_the_results": {"notes": ["Part of Hf 5d lies far down, among the s bands, which pull its lower mark down to −9.0 eV, and can pull its centre too, which comes out at −3.24 eV, so neither is given as a value.", "Part of Ta 5d lies far down, among the s bands, which pull its lower mark down to −7.4 eV, so that isn't given as a value.", "Within 1.5 eV of the Fermi level the density of states, per eV and atom and averaged over about 0.1 eV, is highest (0.75) at +1.45 eV. Within 1.5 eV of the Fermi level it is lowest (0.22) at −0.65 eV."]}, "run_times": {"this_property": ["Our DFT code, r²SCAN+rVV10 single point with density of states (9 atoms, 500 k-points, 2,601-point k-mesh for the density of states): 1.8 min on 16 vCPUs (AMD EPYC)."]}}